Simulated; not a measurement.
{"formula": "Rb2VCl5F", "space_group": "I4mm", "property": "Bader charges", "method": {"name": "r²SCAN+U+rVV10 (U = 1 eV on V), with Bader's analysis of the density", "program": "our DFT code", "known_error": "In our tests on over 100 crystals, our DFT code's and VASP's mean charges of an element differed by 0.01 e in the median, and by about 0.3 e at most, in perchlorates, where our DFT code's match a calculation with all the electrons."}, "notes": ["Sites are numbered by element in the order of the structure's list, and are given only where an element's atoms differ by 0.05 e or more.", "A Bader charge is not an oxidation state: in a salt it's usually smaller, and in an alloy it also counts how the atoms share the space.", "Our own script averages the atoms' charges, and gives any maximum of the density on a bond between two like atoms of a non-metal or metalloid to those atoms.", "The remaining notes are on the crystal's structure and ground state.", "In our tests on five chlorides and bromides, the gap in r²SCAN with a U was up to 1.5 eV too narrow. We have tested no fluoride, whose gap may be several eV too narrow.", "r²SCAN+U+rVV10 can choose the wrong magnetic order, or give one to a crystal that really has none.", "A U can give moments to a compound with one d electron that really has none, as it does the metal SrVO₃, and VO₂, whose ions really pair."], "structure": {"cell": {"a": 7.061, "c": 9.207}, "sites": [["Rb", "4b", 0, 0.5, 0], ["V", "2a", 0, 0, 0.2513], ["Cl", "2a", 0, 0, 0.0041], ["Cl", "8c", 0.2351, 0.2351, 0.2502], ["F", "2a", 0, 0, 0.4436]], "relaxed_in": "r²SCAN+U+rVV10 (U = 1 eV on V)", "starting_structure": "a calculated one from the Alexandria database"}, "values": {"mean_charges_e": {"Rb": 0.88, "V": 2.05, "Cl": -0.64, "F": -0.63}, "charges_of_unlike_sites_e": {"Cl1": -0.59, "Cl2": -0.65}, "mean_basin_volumes_Å3": {"Rb": 26.7, "V": 7.9, "Cl": 29.8, "F": 17.8}}, "ground_state": {"method": "r²SCAN+U+rVV10", "program": "our DFT code", "energy_above_hull_meV_per_atom": 4, "magnetic_order": "antiferromagnetic"}, "run_times": {"this_property": ["Our DFT code, r²SCAN+U+rVV10 single point with Bader charges (18 atoms, 96 k-points, spin-polarised): 52 s on 16 vCPUs (Intel Xeon)."]}}